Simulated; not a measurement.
{"formula": "Ca2Fe2O5", "space_group": "Fmmm", "property": "band gap", "method": {"name": "HSE06, without phonons or spin–orbit coupling", "program": "dft", "known_error": "In our tests on 44 magnetic insulators of 3d metals, HSE06 missed the measured gap, mostly an edge of absorption, by 0.7 eV on average, and was usually too wide."}, "notes": ["Whether the gap is direct is judged in the zone of the magnetic cell, which is twice as large as the crystal's primitive cell and folds its bands.", "Excitations within a partly filled d shell can absorb light far below this gap.", "The remaining notes are on the crystal's structure and ground state.", "r²SCAN+U can choose the wrong magnetic order, or give one to a crystal that really has none."], "values": {"band_gap_eV": 2.99, "gap_type": "indirect", "least_direct_gap_eV": 3.19, "sizes_of_the_largest_moments_within_atomic_spheres_μB": {"Fe": 3.93, "O": 0.12}}, "measured": ["Measured on Ca2Fe2O5 (Pnma): ordered moment 4.5 μB (for Fe, 4.2 K)."], "structure": {"cell": {"a": 7.761, "b": 7.921, "c": 14.671}, "sites": [["Ca", "16m", 0, 0.2218, 0.1441], ["Fe", "8d", 0.25, 0, 0.25], ["Fe", "8g", 0.3177, 0, 0], ["O", "8f", 0.25, 0.25, 0.25], ["O", "8h", 0, 0.3304, 0], ["O", "8i", 0, 0, 0.2704], ["O", "16n", 0.2011, 0, 0.1093]], "relaxed_in": "r²SCAN+U (U = 2.5 eV on Fe)", "starting_structure": "a calculated one from the Materials Project"}, "ground_state": {"method": "r²SCAN+U", "program": "dft", "energy_above_hull_meV_per_atom": 18, "band_gap_eV": 1.99, "magnetic_order": "antiferromagnetic"}, "notes_on_the_results": {"notes": ["The remaining notes are on the crystal's structure and ground state.", "The crystal's relaxation began in space group C2/m with 18 atoms in the primitive cell, and ended within 0.03 Å of the higher symmetry of space group Fmmm.", "The crystal lies 18 meV per atom above another structure of this formula, a measured one (COD 7229416) in space group Pnma."]}, "run_times": {"this_property": ["HSE06 single point with band energies (36 atoms, 16 k-points, bands at 3 k-points, spin-polarised): 55 s on 16 vCPUs (AMD EPYC)."]}}